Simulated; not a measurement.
{"formula": "SrMnF4", "space_group": "I4_1/a", "property": "Bader charges", "method": {"name": "r²SCAN+U (U = 1.7 eV on Mn), with Bader's analysis of the density", "program": "our DFT code", "known_error": "In our tests on over 100 crystals, our DFT code's and VASP's mean charges of an element differed by 0.01 e in the median, and by about 0.3 e at most, in perchlorates, where our DFT code's match a calculation with all the electrons."}, "notes": ["A Bader charge is not an oxidation state: in a salt it's usually smaller, and in an alloy it also counts how the atoms share the space.", "Our own script averages the atoms' charges, and gives any maximum of the density on a bond between two like atoms of a non-metal or metalloid to those atoms.", "The remaining notes are on the crystal's structure and ground state.", "In our tests on five chlorides and bromides, the gap in r²SCAN with a U was up to 1.5 eV too narrow. We have tested no fluoride, whose gap may be several eV too narrow.", "r²SCAN+U can choose the wrong magnetic order, or give one to a crystal that really has none."], "structure": {"origin_choice": 2, "cell": {"a": 5.546, "c": 11.447}, "sites": [["Sr", "4a", 0, 0.25, 0.125], ["Mn", "4b", 0, 0.25, 0.625], ["F", "16f", 0.1912, 0.004, 0.7203]], "relaxed_in": "r²SCAN+U (U = 1.7 eV on Mn)", "starting_structure": "a calculated one from the Alexandria database"}, "values": {"mean_charges_e": {"Sr": 1.73, "Mn": 1.64, "F": -0.84}, "mean_basin_volumes_Å3": {"Sr": 15.9, "Mn": 11.2, "F": 15.2}}, "ground_state": {"method": "r²SCAN+U", "program": "our DFT code", "energy_above_hull_meV_per_atom": 30, "magnetic_order": "antiferromagnetic"}, "run_times": {"this_property": ["Our DFT code, r²SCAN+U single point with Bader charges (12 atoms, 245 k-points, spin-polarised): 18 s on 16 vCPUs (AMD EPYC)."]}}